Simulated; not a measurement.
{"formula": "Rh2As", "space_group": "Fm-3m", "property": "core-level shift in X-ray photoemission", "of": {"line": "As 3d", "reference": "arsenic, in space group 166"}, "method": {"name": "r²SCAN without spin–orbit coupling, with a core electron lifted to the Fermi level on one atom in a supercell of 24 atoms, and the valence electrons relaxed (ΔSCF). Our own script subtracts the reference crystal's result", "program": "VASP 6.6.1", "known_error": "In our tests on 43 lines of metals it missed the measured shifts by 0.3 eV on average, and Pd's and Pt's in intermetallics were about 0.6 too high."}, "notes": ["A positive shift is a higher binding energy than the reference's. The initial-state part is from the level's depth in the ground state, and the screening part is positive where the hole is screened less well than in the reference. Satellites, vibrations and surfaces are left out.", "The level's depth is from the crystal's own cell, and the screening part from two runs of the supercell with the same settings, with the hole and without. There the hole's atom is a species of its own, and the others may have softer PAW files.", "The reference was calculated at its measured structure."], "caution": "Some of these results are doubtful; see the notes after them.", "values": {"binding_energy_from_the_fermi_level_eV": 41.29, "binding_energy_shift_eV": -0.41, "initial_state_part_eV": -0.3, "screening_part_eV": -0.11, "counted_from": "the Fermi level", "reference_counted_from": "the Fermi level"}, "structure": {"cell": {"a": 5.692}, "sites": [["Rh", "8c", 0.25, 0.25, 0.25], ["As", "4a", 0, 0, 0]], "relaxed_in": "r²SCAN", "starting_structure": "a calculated one from the Materials Project"}, "ground_state": {"method": "r²SCAN", "program": "our DFT code", "energy_above_hull_meV_per_atom": 0, "magnetic_order": "none"}, "notes_on_the_results": {"notes": ["In the supercell of the reference, arsenic, the hole raises the Fermi level by 0.2 eV, so these energies may all be too low by up to that much."]}, "run_times": {"this_property": ["VASP, r²SCAN ground state with its core levels, 2 runs: 28 s (3 atoms, 17×17×17 k-mesh) and 33 s (2 atoms, 5,488 k-points) on 16 vCPUs.", "VASP, r²SCAN ΔSCF core-level binding energy from a ground state and a core-hole run, 2 runs: 58 s (24 atoms, 4×4×4 k-mesh) and 2.6 min (32 atoms, 28 k-points) on 16 vCPUs (AMD EPYC).", "Together these used 74 vCPU-minutes.", "Its runs, timed or not, include those on its reference."]}}